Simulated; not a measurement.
{"formula": "Sr3CaO4", "space_group": "Cmmm", "property": "point defect", "of": {"defect": "La on Sr's site", "site": ["Sr", "4f", 0.25, 0.25, 0.5]}, "method": {"name": "DD-RSH-CAM supercell at one k-point, with the atoms held where r²SCAN left them after a search in PBEsol, and corrected for its size", "program": "VASP 6.6.1, with our DFT code for the band gap and the permittivities, and pydefect 0.10.1 for the correction", "known_error": "Seventeen donors' levels were 0.19 eV from measured ones on average, but the six deeper than 0.1 eV were 0.4 off and the worst 1.7."}, "notes": ["The remaining notes are on the crystal's structure and ground state.", "The gap in r²SCAN is typically 20 to 30% too narrow, by our tests."], "caution": "Some of these results are doubtful; see the notes after them.", "values": {"stable_charges": null, "transition_levels": null}, "structure": {"cell": {"a": 7.181, "b": 10.146, "c": 3.587}, "sites": [["Sr", "2a", 0, 0, 0], ["Sr", "4f", 0.25, 0.25, 0.5], ["Ca", "2b", 0.5, 0, 0], ["O", "4h", 0.2589, 0, 0.5], ["O", "4i", 0, 0.2551, 0]], "relaxed_in": "r²SCAN", "starting_structure": "a calculated one from the Alexandria database"}, "ground_state": {"method": "r²SCAN", "program": "our DFT code", "energy_above_hull_meV_per_atom": 27, "magnetic_order": "none"}, "notes_on_the_results": {"notes": ["Charges from +1 to −1 were calculated, in a supercell of 48 atoms whose images lie 9.5 Å apart. There, at one mean-value k-point, away from Γ, VASP relaxed ten defect structures with PBEsol, and then, with r²SCAN, the best at each charge that the defect held. A relaxation stops, often at its first step in the second functional, once it is predicted to gain under 4 meV more in the first or 8 meV in the second, and that gain is counted. One that runs out of steps may have up to 50 meV left. The size correction (after Kumagai and Oba) uses a static permittivity of 17.9 to 18.6 by axis. Of two sites it is on the one that is lowest at a charge of +1, by 0.21 eV in PBEsol. Its other charges were started only there, and on another site its levels may differ.", "VASP then ran DD-RSH-CAM on two of the defect's structures and on the perfect cell, with the atoms held. Those are the states that were stable in r²SCAN or might become so, with any other spin that lay lowest in PBEsol but that neither of the two could hold, and the hybrid hasn't tested any other charge. The valence-band top is the perfect cell's highest level, moved by r²SCAN's step from its k-point to the true top, and the gap of 6.4 eV is DD-RSH-CAM's by our DFT code. DD-RSH-CAM's share of exact exchange falls from 100% at short range to 28% at long range, which is the inverse of the crystal's electronic permittivity, and is half way between at 0.3 Å.", "Its levels in DD-RSH-CAM aren't settled, since at a charge of 0 a carrier has a wide orbital, which in so small a cell gains up to 0.5 eV too much by exchange with itself.", "Counting from the valence-band top, the study from r²SCAN's energies, in HSE06's gap of 4.8 eV, has (+1/0) shallow, about 0.022 eV from the conduction-band bottom by a hydrogen-like model.", "These further numbers aren't settled. By DD-RSH-CAM's own states, at +1 and 0, (+1/0) lies 0.34 eV below the conduction-band bottom. The energy of so spread an electron depends on the cell. At its one k-point, the perfect crystal's lowest empty level lies 0.47 eV above the conduction-band bottom, and the electron gains up to 0.54 eV by exchange with itself."]}, "run_times": {"this_property": ["Our DFT code, r²SCAN DFPT permittivity and Born charges with their ground state (8 atoms, 80 k-points, further k-points of its own for the field's response): 17 s on 4 vCPUs (AMD EPYC).", "Our DFT code, RPA@r²SCAN dielectric matrix at one q-point with its ground state (8 atoms, 9 k-points, 1,173 empty bands, 150 eV screening cutoff): 17 s on 16 vCPUs (AMD EPYC).", "Our DFT code, DD-RSH-CAM single point (8 atoms, 54 k-points): 18 s on 16 vCPUs (AMD EPYC).", "Our DFT code, DD-RSH-CAM's screened stand-in single point with band energies, 2 runs (8 atoms, 54 k-points, bands at 1 k-point): 23 to 26 s each on 16 vCPUs (AMD EPYC).", "Our DFT code, r²SCAN single point (8 atoms, 80 k-points): 5 s on 4 vCPUs (AMD EPYC).", "Our DFT code, HSE06 single point with band energies, 2 runs (8 atoms, 54 k-points, bands at 1 k-point): 17 to 18 s each on 16 vCPUs (AMD EPYC).", "Our DFT code, r²SCAN single point with band energies (8 atoms, 128 k-points, bands at 4 k-points): 6 s on 4 vCPUs (AMD EPYC).", "Our DFT code, r²SCAN DFPT Γ-point phonons, permittivity and Born charges with their ground state (8 atoms, 80 k-points, further k-points of its own for the field's response): 9 s on 16 vCPUs (AMD EPYC).", "pydefect, finite-size charge corrections, 10 runs: 2 to 3 s each on 4 vCPUs, summing to 21 s.", "Its runs, timed or not, include those on the perfect crystal, and the semilocal search for the defect's structures."]}}